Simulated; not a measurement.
{"formula": "Sr2ZrWO6", "space_group": "P-1", "property": "relaxed structure and formation energy", "method": {"name": "r²SCAN+U (U = 3 eV on W)", "program": "dft", "known_error": "On oxides and halides with a U in our tests, it missed measured formation enthalpies by 0.03 eV per atom and volumes by 1% on average. Its competing phases and elements may have used any of our builds. Put on one zero, their energies agreed within 0.13 meV per atom in nine of ten, but about one magnetic run in fifty ended in another state."}, "notes": ["The values with spin–orbit coupling rest on a further run, with no atom moved and the spins started along c. All the others leave it out.", "The hull is built from a list of measured and predicted phases of these elements, in the same method. Most of those were relaxed by a learned potential and then loosely by DFT, which in a few left the potential's cell as it was.", "The energies of the metals with a U, and of O₂, F₂ and Cl₂, each have a shift that is fitted to measured formation enthalpies.", "A label such as O1 counts that element's sites, in the structure's order.", "Its gap is called direct or indirect in the zone of the magnetic cell, which is twice as large as the crystal's primitive cell and folds its bands.", "The formation energy isn't corrected for spin–orbit coupling.", "The gap in r²SCAN+U may be too narrow, but a U on Mo or W can also open a gap in a crystal that is really a metal.", "The magnetic orders were compared without spin–orbit coupling, which is strong on W, and can change which is lowest.", "r²SCAN+U can choose the wrong magnetic order, or give one to a crystal that really has none."], "caution": "Some of these results are doubtful; see the notes after them.", "values": {"formation_energy_eV_per_atom": -3.142, "energy_above_hull_meV_per_atom": 48, "band_gap_eV": 1.04, "gap_is_direct": false, "least_direct_gap_eV": 1.22, "density_g_per_cm3": 6.76, "volume_Å3_per_atom": 13.41, "magnetic_order": "antiferromagnetic", "kind_of_order_is_decided_in_this_method": true, "net_moment_μB_per_formula_unit": 0.0, "band_gap_with_spin_orbit_eV": 1.02, "dimensions_of_bonding": 3, "is_polar": false, "nearest_neighbours_Å": {"W–O": 2.01, "Zr–O": 2.08, "Sr–O": 2.55}, "neighbours": {"Sr": "12 O at 2.55 to 3.27 Å [distorted SrO₁₂ cuboctahedron]", "Zr": "6 O (2 at 2.08 and 4 at 2.09 Å) [ZrO₆ octahedron]", "W": "6 O (4 at 2.01 and 2 at 2.09 Å) [WO₆ octahedron]", "O1": "1 W at 2.01 Å, 1 Zr at 2.09 Å (W–O–Zr 157°) and 4 Sr (2 at 2.62, 1 at 3.18 and 1 at 3.19 Å)", "O2": "1 Zr at 2.08 Å, 1 W at 2.09 Å (Zr–O–W 170°) and 4 Sr (2 at 2.69, 1 at 2.99 and 1 at 3.00 Å)", "O3": "1 W at 2.01 Å, 1 Zr at 2.09 Å (W–O–Zr 156°) and 3 Sr (1 at 2.55, 1 at 2.73 and 1 at 3.08 Å)"}, "shortest_distances_of_other_pairs_Å": {"Sr–W": 3.48, "Sr–Zr": 3.5, "Sr–Sr": 3.95}, "lowest_mixture_of_other_formulas": [{"formula": "SrZrO3", "space_group": "Pnma", "share_of_atoms": 0.5, "formation_energy_eV_per_atom": -3.681, "structure_is_from": "the Materials Project"}, {"formula": "Sr7W4O19", "space_group": "C2/m", "share_of_atoms": 0.333, "formation_energy_eV_per_atom": -2.918, "structure_is_from": "the Materials Project"}, {"formula": "SrWO4", "space_group": "I4_1/a", "share_of_atoms": 0.133, "formation_energy_eV_per_atom": -2.828, "structure_is_from": "the Materials Project"}, {"formula": "W", "share_of_atoms": 0.033}], "energy_above_that_mixture_meV_per_atom": 48}, "structure": {"cell": {"a": 5.68, "b": 5.681, "c": 5.748, "alpha": 119.2, "beta": 119.33, "gamma": 89.87}, "sites": [["Sr", "2i", 0.246, 0.7433, 0.4983], ["Zr", "1a", 0, 0, 0], ["W", "1e", 0.5, 0.5, 0], ["O", "2i", 0.2035, 0.304, 0.9978], ["O", "2i", 0.2258, 0.2708, 0.4983], ["O", "2i", 0.3234, 0.8132, 0.0381]], "relaxed_in": "r²SCAN+U (U = 3 eV on W)", "before_relaxation": {"source": "a calculated one from the Alexandria database", "space_group": "P-1", "cell": {"a": 5.755, "b": 5.793, "c": 5.838, "alpha": 119.67, "beta": 119.06, "gamma": 90.03}, "sites": [["Sr", "2i", 0.2509, 0.7416, 0.4991], ["Zr", "1a", 0, 0, 0], ["W", "1e", 0.5, 0.5, 0], ["O", "2i", 0.184, 0.2849, 0.9615], ["O", "2i", 0.2458, 0.2925, 0.4964], ["O", "2i", 0.3228, 0.8149, 0.0385]]}}, "notes_on_the_results": {"notes": ["DFT reaches this structure both by itself and after a learned potential has taken the relaxation's first steps. No distortion of lower symmetry was looked for, except any that an order of spins or orbitals brings, so the crystal may be unstable against one.", "Through its 12 O, Sr shares faces with 6 Sr, 4 Zr and 4 W, and corners with 12 Sr. Through its 6 O, Zr shares faces with 8 Sr, and corners with 6 W. Through its 6 O, W shares faces with 8 Sr, and corners with 6 Zr.", "The formation energy is relative to fcc Sr (ferromagnetic in r²SCAN, unlike the real metal; the moments lower that metal by about 8 meV per Sr atom), ω-Zr (not its usual form), W's fitted energy and O₂'s fitted energy.", "Another structure of this formula, one from the Materials Project in space group C2/m, lies 2 meV per atom above the crystal, which counts as a tie, and has nearly the same volume.", "The lowest calculated mixture of competing phases rests on the fitted energy of W, with which that metal's compounds are usually off by 0.1 eV for each of its atoms, and seldom by over 0.3. Alloys and other metal-rich compounds of W are left out in r²SCAN+U, and one of them might lower the mixture.", "Occupations of the d shells' natural orbitals, out of 1 for each spin, with U = 3 eV on W: W, majority 0.96 × 2, 0.35, 0.31, 0.25 and minority 0.32, 0.30, 0.20, 0.17 × 2.", "The electrons with a U may settle in several states, and this is the lowest that a search found in this cell."]}, "run_times": {"relaxation_and_ground_state": ["The learned potential PET-MAD, first guess at the structure, which DFT may not use (10 atoms): 17 s on 4 vCPUs (AMD EPYC).", "r²SCAN+U single point, 7 runs: from 12 s (20 atoms, 24 k-points, spin-polarised, light settings) to 19 s (10 atoms, 4×4×4 k-mesh, spin-polarised) on 4 vCPUs (AMD EPYC), summing to 1.8 min.", "r²SCAN+U single point, 17 runs (spin-polarised): from 8 s (10 atoms, 144 k-points, light settings) to 29 s (10 atoms, 384 k-points) on 16 vCPUs (AMD EPYC), summing to 4.5 min.", "r²SCAN+U search for the lowest filling of the orbitals, 3 runs (spin-polarised, light settings): from 18 s (20 atoms, 8 k-points) to 2.1 min (10 atoms, 3×3×3 k-mesh) on 4 vCPUs (AMD EPYC), summing to 3.5 min.", "r²SCAN+U relaxation, 4 runs (spin-polarised): from 17 s (10 atoms, 4×4×4 k-mesh, 6 steps) to 98 s (10 atoms, 7×7×7 k-mesh, 13 steps) on 16 vCPUs (AMD EPYC), summing to 2.8 min.", "r²SCAN+U single point with band energies, 3 runs (20 atoms, spin-polarised): from 10 s (24 k-points, bands at 13 k-points) to 41 s (150 k-points, bands at 131 k-points) on 16 vCPUs (AMD EPYC), summing to 80 s.", "r²SCAN+U+SOC single point with band energies (20 atoms, 24 k-points, bands at 13 k-points): 40 s on 16 vCPUs (AMD EPYC).", "Together these used 2.8 vCPU-hours."]}}